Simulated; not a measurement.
{"formula": "Mg2Ni2In", "space_group": "C2/c", "property": "relaxed structure and formation energy", "method": {"name": "r²SCAN", "program": "dft", "known_error": "On alloys and other crystals with few anions or none in our tests, it missed measured formation enthalpies by 0.05 eV per atom and volumes by 1.5% on average. Its competing phases and elements may have used any of our builds. Put on one zero, their energies agreed within 0.13 meV per atom in nine of ten, but about one magnetic run in fifty ended in another state."}, "notes": ["A learned potential took the relaxation's first steps, and DFT finished it. No distortion of lower symmetry was looked for, except any that an order of spins or orbitals brings, so the crystal may be unstable against one.", "The hull is built from a list of measured and predicted phases of these elements, in the same method. Most of those were relaxed by a learned potential and then loosely by DFT, which in a few left the potential's cell as it was.", "In our tests the cohesive energies of 22 transition metals missed by 0.4 eV per atom on average, and a compound carries its elements' errors in proportion.", "The states at the Fermi level are averaged over about 0.1 eV.", "The formation energy is relative to hcp Mg, ferromagnetic fcc Ni and tetragonal In.", "Our list of phases has no other structure of this formula, so none was compared."], "structure": {"cell": {"a": 9.232, "b": 4.999, "c": 7.441, "beta": 106.03}, "sites": [["Mg", "8f", 0.1561, 0.1577, 0.1514], ["Ni", "8f", 0.1377, 0.347, 0.5], ["In", "4e", 0, 0.6787, 0.25]], "relaxed_in": "r²SCAN", "before_relaxation": {"source": "a calculated one from the Alexandria database", "space_group": "C2/c", "cell": {"a": 9.377, "b": 5.035, "c": 7.483, "beta": 105.99}, "sites": [["Mg", "8f", 0.1577, 0.1579, 0.1523], ["Ni", "8f", 0.1367, 0.3462, 0.4992], ["In", "4e", 0, 0.6829, 0.25]]}}, "values": {"formation_energy_eV_per_atom": -0.136, "energy_above_hull_meV_per_atom": 53, "cohesive_energy_eV_per_atom": 3.16, "band_gap_eV": 0.0, "states_at_fermi_level_per_eV_per_atom": 0.34, "unenhanced_sommerfeld_coefficient_mJ_per_K2_per_mol_of_atoms": 0.8, "density_g_per_cm3": 5.65, "volume_Å3_per_atom": 16.5, "magnetic_order": "none", "dimensions_of_bonding": 3, "is_polar": false, "nearest_neighbours_Å": {"Ni–Ni": 2.29, "Ni–In": 2.53, "Mg–Ni": 2.71}, "neighbours": {"Mg": "6 Ni at 2.71 to 2.91 Å, 4 In at 2.99 to 3.16 Å and 3 Mg (2 at 3.16 and 1 at 3.33 Å)", "Ni": "1 Ni at 2.29 Å, 2 In at 2.53 and 2.55 Å and 6 Mg at 2.71 to 2.91 Å", "In": "4 Ni (2 at 2.53 and 2 at 2.55 Å) and 8 Mg at 2.99 to 3.16 Å"}, "lowest_mixture_of_other_formulas": [{"formula": "MgNiIn", "space_group": "Fddd", "share_of_atoms": 0.6, "formation_energy_eV_per_atom": -0.218, "structure_is_from": "Alexandria"}, {"formula": "Mg2Ni", "space_group": "P6_222", "share_of_atoms": 0.2, "formation_energy_eV_per_atom": -0.123, "structure_is_from": "the Materials Project"}, {"formula": "MgNi2", "space_group": "P6_3/mmc", "share_of_atoms": 0.2, "formation_energy_eV_per_atom": -0.167, "structure_is_from": "the Materials Project"}], "energy_above_that_mixture_meV_per_atom": 53}, "notes_on_the_results": {"notes": ["No lower state came from starting with parallel spins."]}, "run_times": {"relaxation_and_ground_state": ["The learned potential PET-OMat, first guess at the structure, which DFT may not use (10 atoms): 9 s on 4 vCPUs (AMD EPYC).", "r²SCAN single point, 2 runs (10 atoms): 13 s (200 k-points, light settings) and 16 s (72 k-points, spin-polarised) on 4 vCPUs (AMD EPYC).", "r²SCAN single point, 3 runs (10 atoms): from 8 s (200 k-points, spin-polarised, light settings) to 18 s (576 k-points) on 16 vCPUs (AMD EPYC), summing to 35 s.", "r²SCAN relaxation (10 atoms, 240 k-points, 6 steps): 14 s on 16 vCPUs (AMD EPYC).", "r²SCAN single point with band energies (10 atoms, 300 k-points, bands at 369 k-points): 18 s on 16 vCPUs (AMD EPYC).", "Together these used 20 vCPU-minutes."]}}